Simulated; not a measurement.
{"formula": "YRhCuGe2", "space_group": "I-4m2", "property": "electric field gradients and quadrupole couplings", "method": {"name": "r²SCAN", "program": "dft", "known_error": "In our tests on 74 crystals, 83 quadrupole couplings of various elements lay typically 10% from the measured ones, and within 25% four times in five, though small ones can be far off."}, "notes": ["The gradients are for atoms at rest. Vzz is the tensor's principal value of largest size. A coupling is the size of eQVzz/h, for the isotope's tabulated quadrupole moment Q (Stone, IAEA, INDC(NDS)-0833, 2021)."], "caution": "Some of these results are doubtful; see the notes after them.", "structure": {"cell": {"a": 4.101, "c": 10.209}, "sites": [["Y", "2a", 0, 0, 0], ["Rh", "2c", 0, 0.5, 0.25], ["Cu", "2d", 0, 0.5, 0.75], ["Ge", "4e", 0, 0, 0.3788]], "relaxed_in": "r²SCAN", "starting_structure": "a calculated one from the Alexandria database"}, "values": {"sites": {"Y": {"Vzz_1e21_V_per_m2": -0.66, "asymmetry": 0.0}, "Rh": {"Vzz_1e21_V_per_m2": -1.88, "asymmetry": 0.0}, "Cu": {"Vzz_1e21_V_per_m2": 1.91, "asymmetry": 0.0, "Vzz_axis": "along c", "isotope": "63Cu", "quadrupole_coupling_size_MHz": 10.1, "highest_NQR_line_MHz": 5.07}, "Ge": {"Vzz_1e21_V_per_m2": 5.73, "asymmetry": 0.88, "isotope": "73Ge", "quadrupole_coupling_size_MHz": 27.1, "highest_NQR_line_MHz": 4.23}}}, "ground_state": {"method": "r²SCAN", "program": "dft", "energy_above_hull_meV_per_atom": 63, "magnetic_order": "none"}, "notes_on_the_results": {"notes": ["By Löwdin's projections, Cu's d orbitals hold 9.70 electrons, and dxy + dx²−y² − (dxz + dyz)/2 − dz² is +0.02, with z along the axis of Vzz. These counts move charge from anions to cations, so they compare only between sites with like neighbours, and to about 0.03 electron. A positive imbalance makes Vzz more positive, but uneven p orbitals, which aren't counted, often outweigh it.", "At Y, Rh and Ge, a coarser mesh of k-points may change the gradient by up to a quarter, or by 0.04 × 10²¹ V/m² where it is small.", "Where the asymmetry is near 1, Vzz's sign and axis say little."]}, "run_times": {"this_property": ["r²SCAN single point with electric field gradients, 2 runs (5 atoms): 25 s (2,304 k-points) and 54 s (4,608 k-points) on 4 vCPUs (AMD EPYC).", "r²SCAN single point (5 atoms, 1,125 k-points): 23 s on 4 vCPUs (AMD EPYC).", "Together these used 6.8 vCPU-minutes."]}}